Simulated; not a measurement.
{"material": "amorphous Si₆₁Ga₃₉ oxide", "nominal_atomic_percent": {"Ga": 13.9, "O": 64.35, "Si": 21.75}, "how_its_cells_were_made": "The learned potential PET-MAD-S 1.6 cooled 6 melts of about 101 atoms (starting temperature 4000 to 4500 K) at 88 to 98 K/ps, with its pressure corrected to DFT's, to 45% of their starting temperature, and then to 300 K in a few ps. VASP, in r²SCAN+rVV10 without spin, then relaxed each glass's atoms and volume at 0 K. Springs kept the hot anions from pairing. So fast a quench leaves more disorder than a real glass has, and the composition may really crystallise or unmix.", "cell": "Number 1 of 6. One cell's values scatter about the glass's.", "atoms_in_the_cell": {"Ga": 14, "O": 65, "Si": 22}, "structure": {"method": "A learned potential's quench, last relaxed in r²SCAN+rVV10 by our DFT code.", "cubic_cell_side_angstrom": 11.159, "positions_angstrom": {"Ga": [[5.48, 1.12, 1.39], [8.96, 4.19, 0.3], [6.48, 9.52, 5.71], [8.11, 2.07, 5.11], [0.42, 7.13, 8.47], [1.5, 9.75, 7.52], [4.53, 3.94, 8.38], [7.06, 4.57, 3.23], [3.77, 11.07, 5.32], [4.69, 9.86, 2.83], [1.62, 3.81, 2.28], [0.5, 2.69, 4.86], [6.0, 5.48, 10.17], [9.66, 2.53, 2.89]], "O": [[6.04, 0.05, 2.83], [2.19, 0.11, 8.18], [8.07, 5.57, 10.55], [1.57, 2.49, 1.05], [10.4, 8.12, 4.55], [0.44, 8.29, 6.92], [1.08, 5.61, 7.86], [8.41, 3.17, 7.12], [8.09, 1.36, 3.32], [9.9, 2.05, 4.84], [10.01, 10.19, 6.39], [7.64, 5.6, 7.0], [4.28, 0.93, 6.93], [0.17, 1.2, 10.36], [7.77, 10.12, 4.55], [8.4, 3.89, 2.04], [8.06, 4.07, 4.79], [2.19, 7.65, 0.46], [1.4, 7.66, 2.97], [6.55, 7.8, 6.26], [6.86, 1.16, 8.8], [8.29, 10.17, 1.93], [4.55, 10.76, 0.87], [0.41, 10.07, 3.39], [10.22, 1.55, 1.49], [6.82, 1.66, 0.31], [1.76, 8.32, 8.98], [0.05, 3.61, 3.31], [2.06, 10.24, 5.67], [3.06, 10.66, 3.38], [5.48, 8.46, 2.08], [4.32, 0.48, 9.61], [9.1, 7.75, 6.83], [7.51, 7.38, 8.86], [1.51, 10.08, 10.87], [5.69, 3.53, 3.76], [2.89, 3.73, 3.61], [1.5, 5.43, 1.53], [9.72, 1.2, 7.92], [10.64, 3.73, 0.07], [6.65, 1.38, 5.84], [10.22, 8.35, 1.93], [5.19, 3.48, 6.74], [10.05, 10.16, 0.0], [4.27, 2.26, 1.97], [4.8, 5.64, 8.85], [4.91, 9.76, 4.8], [4.28, 1.74, 4.71], [8.44, 10.19, 8.6], [3.74, 6.6, 2.41], [3.26, 2.65, 8.65], [5.97, 3.53, 9.77], [1.11, 3.4, 6.37], [6.42, 6.21, 3.0], [6.13, 10.23, 7.35], [10.61, 3.64, 8.46], [10.14, 4.99, 6.29], [10.13, 7.08, 9.55], [6.29, 10.07, 10.05], [8.39, 8.14, 0.11], [1.41, 1.22, 4.35], [8.49, 2.82, 9.81], [3.88, 9.04, 10.17], [11.04, 10.28, 8.77], [5.55, 6.23, 0.54]], "Si": [[5.32, 6.86, 2.01], [9.34, 2.69, 8.38], [3.43, 1.09, 8.4], [9.2, 9.22, 1.01], [1.61, 10.84, 4.11], [7.62, 7.19, 7.23], [6.92, 2.24, 9.99], [0.23, 4.41, 7.24], [7.62, 10.95, 3.18], [4.75, 10.34, 10.49], [8.61, 7.1, 10.05], [6.88, 10.68, 8.67], [9.74, 10.77, 7.89], [10.22, 8.59, 6.07], [5.22, 2.06, 6.07], [0.1, 2.26, 0.47], [2.34, 8.73, 10.47], [8.59, 4.56, 6.26], [0.14, 10.76, 10.38], [4.24, 2.9, 3.43], [0.05, 8.5, 3.18], [2.23, 6.79, 1.85]]}}, "density": {"method": "The volume that VASP's r²SCAN+rVV10 gave after the learned potential's quench.", "known_error": "It was 4% from the measured density (root mean square) in 45 oxide glasses and dense films.", "g_per_cm3": 3.15}, "thermal_conductivity": {"method": "Calculated by the harmonic theory of Allen and Feldman, in r²SCAN+rVV10 without spin, by our plane-wave PAW DFT code. That relaxed the cell's atoms again at its volume, to 0.003 eV/Å, and found its force constants by perturbation theory, at 500 eV and Γ. They were interpolated to 4×4×4 wavevectors, with the long-ranged forces of the Born charges. A mode's diffusivity sums its couplings to the others by the heat flux, and we gave that sum's delta function a Gaussian's standard deviation of 1.4 meV, which is four spacings of the lower half of the modes. The modes have Bose–Einstein statistics, and the structure is frozen at every temperature. Anharmonicity, the long free paths of sound waves, any electrons' heat and a film's interfaces are left out.", "known_error": "It usually reads low, and it failed its check on films. For about 55 bulk oxide glasses at room temperature, it gave a median 0.8 of the measured value, and 0.65 to 1.1 for eight in ten. About a quarter of those were measured as diffusivities, which we multiplied by our own heat capacities. For 19 oxide and nitride films the median was 0.8 too, but that range was 0.5 to 1.6, and it predicted the changes between one laboratory's films no better than assuming none. In–Zn and In–Ga–Zn oxides read 0.45 to 0.75, and no oxide of Hf or Zr could be checked. Other temperatures are nearly unchecked, and the cold values can be much lower still, as Si₃N₄'s was at 100 K.", "at_300_k_w_per_m_k": 0.676, "along_x_y_and_z_at_300_k_w_per_m_k": [0.605, 0.691, 0.731], "by_temperature_w_per_m_k": {"100 K": 0.373, "150 K": 0.495, "200 K": 0.576, "250 K": 0.633, "300 K": 0.676, "400 K": 0.736, "500 K": 0.773, "600 K": 0.798}}, "dielectric_response": {"method": "Perturbation theory in r²SCAN+rVV10 by our DFT code, on a shifted 2×2×2 mesh, with the ions' part from the harmonic modes at Γ. One soft mode can dominate that part in a cell.", "known_error": "These weren't themselves checked against measurements. In 356 oxide cells both constants were a median 2% above those of a method in VASP, whose static constant erred by about 25% against measured oxides. That one was 1.6 to 1.8 times too high for five of nine films with much La or Zr, and only 0.4 to 0.6 of the four highest measured constants, those of Nb₂O₅, SrTa₂O₆, LaLuO₃ and a bismuth borate.", "electronic_dielectric_constant": 2.54, "static_dielectric_constant": 5.83, "mean_born_charges_e": {"Ga": 2.77, "O": -1.69, "Si": 3.23}}, "run_times": ["r²SCAN+rVV10 relaxation, perturbation theory with a field and Allen–Feldman sums in our DFT code (101 atoms): 480 s on 16 vCPUs (AMD EPYC)."]}